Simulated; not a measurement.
{"series": "The ions of alkanes, in the gas", "what_changes": "the carbon skeleton", "about": "These values are gathered from the members' own records, and the series may have further members that aren't given here. A pair of members is compared in the methods that have both. The methods disagree on it if two put it in opposite orders, each by more than any stated margin, and it's otherwise too close to tell if one is within that margin. Signs are counted likewise. A percentage is null where the mean size is within the margin. Agreement between methods doesn't show that they're right.", "quantities": [{"quantity": "the vertical ionisation energy, in eV", "methods_and_checks": ["Single points in PySCF, in a triple-zeta basis with diffuse functions (quadruple zeta for CCSD(T)), on ωB97X-D3(BJ) structures, with a shared spin–orbit shift and, unless the value is vertical, zero-point energy. A member may never have been made. The check that follows covers only the members that are marked as within it. On 58 measured vertical ionisation energies of main-group molecules (all closed-shell, and mostly halides, hydrides and organics), ωB97M-V is off by a mean of 0.14 eV (1.3%), which passes the limit of 3% that was set beforehand, as do its trends."], "members": [{"member": "CH4 (methane)", "note": "It's within the check.", "ωB97M-V": 14.16, "PBE0-D3(BJ)": 14.07, "r²SCAN-D4": 13.98, "B2GP-PLYP-D3(BJ)": 14.24, "CCSD(T)": 14.37}, {"member": "C2H6 (ethane)", "note": "It's within the check.", "ωB97M-V": 12.37, "PBE0-D3(BJ)": 12.2, "r²SCAN-D4": 12.03, "B2GP-PLYP-D3(BJ)": 12.49, "CCSD(T)": 12.71}, {"member": "C3H8 (propane)", "note": "It's within the check. ωB97M-V is 0.39 eV from CCSD(T) for this value, so the main value is unsure.", "ωB97M-V": 11.73, "PBE0-D3(BJ)": 11.5, "r²SCAN-D4": 11.28, "B2GP-PLYP-D3(BJ)": 11.86, "CCSD(T)": 12.12}, {"member": "c-C3H6 (cyclopropane)", "note": "It's within the check.", "ωB97M-V": 10.86, "PBE0-D3(BJ)": 10.78, "r²SCAN-D4": 10.67, "B2GP-PLYP-D3(BJ)": 10.84, "CCSD(T)": 10.95}, {"member": "n-C4H10 (butane)", "note": "It's within the check. In B2GP-PLYP-D3(BJ), n-C4H10⁺ at the neutral's structure slid away from the electronic state that it started in.", "ωB97M-V": 11.34, "PBE0-D3(BJ)": 11.07, "r²SCAN-D4": 10.81, "B2GP-PLYP-D3(BJ)": 11.39, "CCSD(T)": 11.58}, {"member": "i-C4H10 (isobutane)", "note": "It's within the check.", "ωB97M-V": 11.36, "PBE0-D3(BJ)": 11.14, "r²SCAN-D4": 10.92, "B2GP-PLYP-D3(BJ)": 11.48, "CCSD(T)": 11.71}, {"member": "c-C4H8 (cyclobutane)", "note": "It's within the check.", "ωB97M-V": 10.86, "PBE0-D3(BJ)": 10.74, "r²SCAN-D4": 10.59, "B2GP-PLYP-D3(BJ)": 10.89, "CCSD(T)": 11.07}, {"member": "n-C5H12 (pentane)", "note": "It's within the check.", "ωB97M-V": 11.09, "PBE0-D3(BJ)": 10.78, "r²SCAN-D4": 10.5, "B2GP-PLYP-D3(BJ)": 11.02, "CCSD(T)": 11.25}, {"member": "CMe4 (neopentane)", "note": "It's within the check.", "ωB97M-V": 11.09, "PBE0-D3(BJ)": 10.88, "r²SCAN-D4": 10.67, "B2GP-PLYP-D3(BJ)": 11.18, "CCSD(T)": 11.41}, {"member": "c-C5H10 (cyclopentane)", "note": "It's within the check.", "ωB97M-V": 11.11, "PBE0-D3(BJ)": 10.81, "r²SCAN-D4": 10.54, "B2GP-PLYP-D3(BJ)": 11.19, "CCSD(T)": 11.42}, {"member": "n-C6H14 (hexane)", "note": "It's within the check.", "ωB97M-V": 10.86, "PBE0-D3(BJ)": 10.48, "r²SCAN-D4": 10.19, "B2GP-PLYP-D3(BJ)": 10.73, "CCSD(T)": 10.99}, {"member": "c-C6H12 (cyclohexane)", "note": "It's within the check.", "ωB97M-V": 10.52, "PBE0-D3(BJ)": 10.21, "r²SCAN-D4": 9.95, "B2GP-PLYP-D3(BJ)": 10.43, "CCSD(T)": 10.7}], "agreement": {"margin": 0.05, "all methods": {"on_each_member's_sign": {"agree": 12, "disagree": 0}, "on_each_pair's_order": {"agree": 54, "disagree": 4, "too_close_to_tell": 8}}, "PBE0-D3(BJ) against ωB97M-V": {"on_each_member's_sign": {"agree": 12, "disagree": 0}, "on_each_pair's_order": {"agree": 56, "disagree": 0, "too_close_to_tell": 10}, "mean_difference": -0.224, "mean_absolute_difference_as_percent_of_the_mean_size": 2.0, "mean_absolute_difference_in_changes_between_members_as_percent_of_their_mean_size": 11.8}, "r²SCAN-D4 against ωB97M-V": {"on_each_member's_sign": {"agree": 12, "disagree": 0}, "on_each_pair's_order": {"agree": 54, "disagree": 3, "too_close_to_tell": 9}, "mean_difference": -0.435, "mean_absolute_difference_as_percent_of_the_mean_size": 3.8, "mean_absolute_difference_in_changes_between_members_as_percent_of_their_mean_size": 20.0}, "B2GP-PLYP-D3(BJ) against ωB97M-V": {"on_each_member's_sign": {"agree": 12, "disagree": 0}, "on_each_pair's_order": {"agree": 59, "disagree": 0, "too_close_to_tell": 7}, "mean_difference": 0.0325, "mean_absolute_difference_as_percent_of_the_mean_size": 0.7, "mean_absolute_difference_in_changes_between_members_as_percent_of_their_mean_size": 10.8}, "CCSD(T) against ωB97M-V": {"on_each_member's_sign": {"agree": 12, "disagree": 0}, "on_each_pair's_order": {"agree": 59, "disagree": 0, "too_close_to_tell": 7}, "mean_difference": 0.244, "mean_absolute_difference_as_percent_of_the_mean_size": 2.1, "mean_absolute_difference_in_changes_between_members_as_percent_of_their_mean_size": 12.0}}}, {"quantity": "the adiabatic ionisation energy, in eV", "methods_and_checks": ["Single points in PySCF, in a triple-zeta basis with diffuse functions (quadruple zeta for CCSD(T)), on ωB97X-D3(BJ) structures, with a shared spin–orbit shift and, unless the value is vertical, zero-point energy. A member may never have been made. Each ion has the lowest form that any start reached. Other isomers weren't searched for, and may lie lower. The check that follows covers only the members that are marked as within it. On 34 measured adiabatic ionisation energies of main-group molecules (mostly small hydrides, halides and alkyls, and none of Ga, In, Sn or Zn), ωB97M-V is off by a mean of 0.16 eV (1.6%), which passes the limit of 3% that was set beforehand, as do its trends."], "members": [{"member": "CH4 (methane)", "note": "It's within the check.", "ωB97M-V": 12.47, "PBE0-D3(BJ)": 12.38, "r²SCAN-D4": 12.32, "B2GP-PLYP-D3(BJ)": 12.48, "CCSD(T)": 12.56}, {"member": "C2H6 (ethane)", "note": "It's within the check.", "ωB97M-V": 11.3, "PBE0-D3(BJ)": 11.2, "r²SCAN-D4": 11.11, "B2GP-PLYP-D3(BJ)": 11.34, "CCSD(T)": 11.46}, {"member": "C3H8 (propane)", "note": "It's within the check.", "ωB97M-V": 10.68, "PBE0-D3(BJ)": 10.55, "r²SCAN-D4": 10.42, "B2GP-PLYP-D3(BJ)": 10.71, "CCSD(T)": 10.84}, {"member": "c-C3H6 (cyclopropane)", "note": "It's within the check.", "ωB97M-V": 9.7, "PBE0-D3(BJ)": 9.67, "r²SCAN-D4": 9.53, "B2GP-PLYP-D3(BJ)": 9.67, "CCSD(T)": 9.78}, {"member": "n-C4H10 (butane)", "note": "It's within the check.", "ωB97M-V": 10.13, "PBE0-D3(BJ)": 10.01, "r²SCAN-D4": 9.81, "B2GP-PLYP-D3(BJ)": 10.15, "CCSD(T)": 10.32}, {"member": "i-C4H10 (isobutane)", "note": "It's within the check.", "ωB97M-V": 10.23, "PBE0-D3(BJ)": 10.11, "r²SCAN-D4": 9.93, "B2GP-PLYP-D3(BJ)": 10.25, "CCSD(T)": 10.41}, {"member": "c-C4H8 (cyclobutane)", "note": "It's within the check.", "ωB97M-V": 9.59, "PBE0-D3(BJ)": 9.48, "r²SCAN-D4": 9.35, "B2GP-PLYP-D3(BJ)": 9.61, "CCSD(T)": 9.78}, {"member": "n-C5H12 (pentane)", "note": "It's within the check.", "ωB97M-V": 10.01, "PBE0-D3(BJ)": 9.84, "r²SCAN-D4": 9.65, "B2GP-PLYP-D3(BJ)": 10.03, "CCSD(T)": 10.19}, {"member": "CMe4 (neopentane)", "note": "It's within the check.", "ωB97M-V": 9.92, "PBE0-D3(BJ)": 9.8, "r²SCAN-D4": 9.6, "B2GP-PLYP-D3(BJ)": 9.93, "CCSD(T)": 10.12}, {"member": "c-C5H10 (cyclopentane)", "note": "It's within the check.", "ωB97M-V": 10.1, "PBE0-D3(BJ)": 10.02, "r²SCAN-D4": 9.82, "B2GP-PLYP-D3(BJ)": 10.09, "CCSD(T)": 10.26}, {"member": "n-C6H14 (hexane)", "note": "It's within the check.", "ωB97M-V": 9.87, "PBE0-D3(BJ)": 9.6, "r²SCAN-D4": 9.35, "B2GP-PLYP-D3(BJ)": 9.77, "CCSD(T)": 9.97}, {"member": "c-C6H12 (cyclohexane)", "note": "It's within the check.", "ωB97M-V": 9.71, "PBE0-D3(BJ)": 9.46, "r²SCAN-D4": 9.24, "B2GP-PLYP-D3(BJ)": 9.69, "CCSD(T)": 9.86}], "agreement": {"margin": 0.05, "all methods": {"on_each_member's_sign": {"agree": 12, "disagree": 0}, "on_each_pair's_order": {"agree": 58, "disagree": 3, "too_close_to_tell": 5}}, "PBE0-D3(BJ) against ωB97M-V": {"on_each_member's_sign": {"agree": 12, "disagree": 0}, "on_each_pair's_order": {"agree": 60, "disagree": 1, "too_close_to_tell": 5}, "mean_difference": -0.132, "mean_absolute_difference_as_percent_of_the_mean_size": 1.3, "mean_absolute_difference_in_changes_between_members_as_percent_of_their_mean_size": 8.9}, "r²SCAN-D4 against ωB97M-V": {"on_each_member's_sign": {"agree": 12, "disagree": 0}, "on_each_pair's_order": {"agree": 59, "disagree": 2, "too_close_to_tell": 5}, "mean_difference": -0.298, "mean_absolute_difference_as_percent_of_the_mean_size": 2.9, "mean_absolute_difference_in_changes_between_members_as_percent_of_their_mean_size": 15.5}, "B2GP-PLYP-D3(BJ) against ωB97M-V": {"on_each_member's_sign": {"agree": 12, "disagree": 0}, "on_each_pair's_order": {"agree": 63, "disagree": 0, "too_close_to_tell": 3}, "mean_difference": 0.000833, "mean_absolute_difference_as_percent_of_the_mean_size": 0.3, "mean_absolute_difference_in_changes_between_members_as_percent_of_their_mean_size": 4.6}, "CCSD(T) against ωB97M-V": {"on_each_member's_sign": {"agree": 12, "disagree": 0}, "on_each_pair's_order": {"agree": 62, "disagree": 0, "too_close_to_tell": 4}, "mean_difference": 0.153, "mean_absolute_difference_as_percent_of_the_mean_size": 1.5, "mean_absolute_difference_in_changes_between_members_as_percent_of_their_mean_size": 5.5}}}, {"quantity": "the peak of the total cross section for ionisation by electrons, in Å²", "methods_and_checks": ["The binary-encounter-Bethe (BEB) model, on PySCF's Hartree–Fock orbitals with its threshold moved to DFT's ionisation energy, or on G₀W₀'s levels from ωB97X-D3(BJ). Both have core potentials beyond Ne. On 13 measured peak cross sections of main-group molecules (etchants, CO2 and halides of Si, Ga, Ge and Sn), BEB on Hartree–Fock's levels is off by a mean of 1.54 Å² (20.6%), and it misses the limits that were set beforehand (20% in values, 50% in their differences, and 85% of those with the right sign). On those 13, BEB on G₀W₀'s levels is off by 22.7%, and misses the limits too. On 7 more (alcohols, oxides of nitrogen and C2H2), which are too few to judge, the two are off by 12.5% and 20.6%, or 16.1% and 19.5% with a rough value for SiMe4."], "members": [{"member": "CH4 (methane)", "BEB on Hartree–Fock's levels": 3.57, "BEB on G₀W₀'s levels": 3.53}, {"member": "C2H6 (ethane)", "BEB on Hartree–Fock's levels": 6.13, "BEB on G₀W₀'s levels": 6.36}, {"member": "C3H8 (propane)", "BEB on Hartree–Fock's levels": 8.53, "BEB on G₀W₀'s levels": 9.19}, {"member": "c-C3H6 (cyclopropane)", "BEB on Hartree–Fock's levels": 7.85, "BEB on G₀W₀'s levels": 8.35}, {"member": "n-C4H10 (butane)", "BEB on Hartree–Fock's levels": 11.1, "BEB on G₀W₀'s levels": 12.1}, {"member": "i-C4H10 (isobutane)", "BEB on Hartree–Fock's levels": 11.1, "BEB on G₀W₀'s levels": 12.1}, {"member": "c-C4H8 (cyclobutane)", "BEB on Hartree–Fock's levels": 10.5, "BEB on G₀W₀'s levels": 11.3}, {"member": "n-C5H12 (pentane)", "BEB on Hartree–Fock's levels": 13.7, "BEB on G₀W₀'s levels": 15.0}, {"member": "CMe4 (neopentane)", "BEB on Hartree–Fock's levels": 14.1, "BEB on G₀W₀'s levels": 15.0}, {"member": "c-C5H10 (cyclopentane)", "BEB on Hartree–Fock's levels": 12.9, "BEB on G₀W₀'s levels": 14.2}, {"member": "n-C6H14 (hexane)", "BEB on Hartree–Fock's levels": 16.2, "BEB on G₀W₀'s levels": 17.9}, {"member": "c-C6H12 (cyclohexane)", "BEB on Hartree–Fock's levels": 15.6, "BEB on G₀W₀'s levels": 17.1}], "agreement": {"BEB on G₀W₀'s levels against BEB on Hartree–Fock's levels": {"on_each_member's_sign": {"agree": 12, "disagree": 0}, "on_each_pair's_order": {"agree": 64, "disagree": 0, "too_close_to_tell": 2}, "mean_difference": 0.904, "mean_absolute_difference_as_percent_of_the_mean_size": 8.3, "mean_absolute_difference_in_changes_between_members_as_percent_of_their_mean_size": 13.3}}}, {"quantity": "the mean static electronic polarisability, in Å³", "methods_and_checks": ["ωB97M-V without its VV10 term, in PySCF, with all electrons in x2c-TZVPPall and diffuse functions. The polarisability is the electronic part alone, from the dipole in small static fields. The check that follows covers only the members that are marked as within it. On 16 measured polarisabilities (of hydrides, halides, three metallocenes and OsO4), ωB97M-V is off by a mean of 0.31 Å³ (3.6%), which passes the limit of 6% that was set beforehand, as do its trends."], "members": [{"member": "CH4 (methane)", "note": "It's within the check.", "ωB97M-V": 2.5}, {"member": "C2H6 (ethane)", "note": "It's within the check.", "ωB97M-V": 4.28}, {"member": "C3H8 (propane)", "note": "It's within the check.", "ωB97M-V": 6.1}, {"member": "c-C3H6 (cyclopropane)", "note": "It's within the check.", "ωB97M-V": 5.42}, {"member": "n-C4H10 (butane)", "note": "It's within the check.", "ωB97M-V": 8.03}, {"member": "i-C4H10 (isobutane)", "note": "It's within the check.", "ωB97M-V": 8.01}, {"member": "c-C4H8 (cyclobutane)", "note": "It's within the check.", "ωB97M-V": 7.18}, {"member": "n-C5H12 (pentane)", "note": "It's within the check.", "ωB97M-V": 9.89}, {"member": "CMe4 (neopentane)", "note": "It's within the check.", "ωB97M-V": 9.8}, {"member": "c-C5H10 (cyclopentane)", "note": "It's within the check.", "ωB97M-V": 8.95}, {"member": "n-C6H14 (hexane)", "note": "It's within the check.", "ωB97M-V": 11.8}, {"member": "c-C6H12 (cyclohexane)", "note": "It's within the check.", "ωB97M-V": 10.7}]}]}